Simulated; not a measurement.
{"formula": "CaV2As2", "space_group": "I4/mmm", "property": "magnetic ground state among collinear orders", "method": {"name": "r²SCAN", "program": "dft", "known_error": "On metals of V to Ni other than oxides and halides in our tests, it told rightly whether a magnet has a net moment or is an antiferromagnet in 82 of 96, made strong magnets' net moments 14% too large on average, and gave moments to 13 of 22 that have no magnetic order. Its competing phases and elements may have used any of our builds. Put on one zero, their energies agreed within 0.13 meV per atom in nine of ten, but about one magnetic run in fifty ended in another state."}, "notes": ["The moments are spins alone, and a site's is that within a sphere whose radius is about 0.4 of its atom's shortest bond.", "Plain r²SCAN's moments in the antiferromagnetic metals that we tested were about right where the measured ones are large, but 1 to 2 μB too high where those are about 2 μB or less. Plain r²SCAN also gives moments, small or large, to many metals that have no magnetic order."], "caution": "Some of these results are doubtful; see the notes after them.", "values": {"magnetic_order": "antiferromagnetic", "kind_of_order_is_decided_in_this_method": true, "net_moment_μB_per_formula_unit": 0.0, "site_moments_μB": {"V": [1.31, -1.31]}, "list_of_orders": [{"order": "the ground state's order (spins opposed in all of the V–V pairs at 2.73 Å and none at 6.40 Å)", "energy_meV_per_magnetic_atom": -53}, {"order": "spins opposed in all of the V–V pairs at 2.73 Å and all at 6.40 Å", "energy_meV_per_magnetic_atom": -49}, {"order": "spins opposed in half of the V–V pairs at 2.73 Å and all at 6.40 Å (0.9 μB on V)", "energy_meV_per_magnetic_atom": -33}, {"order": "spins opposed in half of the V–V pairs at 2.73 Å and half at 6.40 Å (0.5 μB on V)", "energy_meV_per_magnetic_atom": -2.0}, {"order": "no moments", "energy_meV_per_magnetic_atom": 0}]}, "structure": {"cell": {"a": 3.86, "c": 12.81}, "sites": [["Ca", "2a", 0, 0, 0], ["V", "4d", 0, 0.5, 0.25], ["As", "4e", 0, 0, 0.3747]], "relaxed_in": "r²SCAN", "starting_structure": "a calculated one from the Open Quantum Materials Database"}, "ground_state": {"method": "r²SCAN", "program": "dft", "energy_above_hull_meV_per_atom": 73}, "notes_on_the_results": {"notes": ["By their coarse meshes of k-points, the list's energies can be several meV off.", "Spins are opposed in all of the V–V pairs at 2.73 Å and in none at 3.86 Å. The spins form alternating (100) layers, 1.9 Å apart. Only some starts reach its moments, and DFT often gives such a metal moments that the real one lacks, so this one's may not be real.", "This is the lowest state found from 18 collinear starts. The list's distances and energies, per V, are from rougher runs with fewer k-points, on one structure close to the final one. With the two compared states relaxed and with the full k-points, this state lies 33 meV per V below the state without moments."]}}